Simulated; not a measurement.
{"formula": "Mn5SnO8", "space_group": "C2", "property": "refractive index and optical absorption", "method": {"name": "r²SCAN+U by independent particles, moved to HSE06's gap, without excitons, local fields, phonons or spin–orbit coupling", "program": "dft", "known_error": "We have no test on magnets, and in our tests on 54 other crystals with direct gaps over 1.2 eV, it missed the refractive index measured below the gap by 3% on average."}, "notes": ["HSE06 can hold up moments and open a false gap in a compound that is really a metal, as many with one d electron or a mixed valence are.", "The onsets share the error of HSE06's gap. In our tests on 44 magnetic insulators of 3d metals, HSE06 missed the measured gap, mostly an edge of absorption, by 0.7 eV on average, and was usually too wide.", "The remaining notes are on the crystal's structure and ground state.", "In our tests on oxides, the gap in r²SCAN with a U missed measured ones by 0.5 eV on average, and was about as often too wide as too narrow.", "r²SCAN+U can choose the wrong magnetic order, or give one to a crystal that really has none."], "caution": "Some of these results are doubtful; see the notes after them.", "structure": {"cell": {"a": 8.49, "b": 8.601, "c": 6.148, "beta": 132.31}, "sites": [["Mn", "2a", 0, 0, 0], ["Mn", "4c", 0.006, 0.3819, 0.7483], ["Mn", "4c", 0.2412, 0.1397, 0.7362], ["Sn", "2b", 0, 0.7748, 0.5], ["O", "4c", 0.0233, 0.1358, 0.7513], ["O", "4c", 0.0235, 0.6337, 0.2652], ["O", "4c", 0.2402, 0.4064, 0.2339], ["O", "4c", 0.2398, 0.3595, 0.7238]], "relaxed_in": "r²SCAN+U (U = 1.7 eV on Mn)", "starting_structure": "a calculated one from the Materials Project"}, "values": {"refractive_index_at_long_wavelengths": 2.32, "electronic_permittivity": 5.4, "refractive_index_at_589_nm": 2.32, "refractive_index_at_589_nm_by_polarisation": {"at 14° from c": 2.16, "along b": 2.42, "at 28° from a": 2.41}, "birefringence_at_long_wavelengths": 0.286, "birefringence_at_589_nm": 0.261, "abbe_number": null, "onset_of_direct_absorption_at_1_per_μm_eV": 1.51, "onset_above_band_gap_eV": 0.27, "onset_of_direct_absorption_at_10_per_μm_eV": 1.92, "direct_absorption_at_589_nm_per_μm": 16, "efficiency_of_an_ideal_solar_cell_0.5_μm_thick_by_direct_absorption_percent": 24.9}, "ground_state": {"method": "r²SCAN+U", "program": "dft", "energy_above_hull_meV_per_atom": 81, "magnetic_order": "antiferromagnetic"}, "notes_on_the_results": {"notes": ["Every transition is moved up by 0.82 eV, which makes the least direct gap 1.37 eV, as in HSE06. The band gap in HSE06 is 1.24 eV, and without phonons nothing is absorbed between the two.", "The transition across r²SCAN+U's least direct gap is weak: its Kane energy 2|p|²/m is 0.01 eV, as a mean over polarisations. The first transition at that point whose mean Kane energy is 1 eV or more lies 2.62 eV higher.", "Some polarisation reaches 1 per μm at 1.49 eV, and at 1.66 eV all of them do, a spread of 0.17 eV. The first polarisation lies at 11° from a and the last nearly perpendicular to the ab plane, 86° apart.", "Up to 8 eV, the mean ε₂, smoothed by 0.1 eV, has peaks of 2.8 at 2.0 eV, 3.1 at 2.9 eV, 2.8 at 4.1 eV and 3.7 at 6.8 eV.", "Light of 589 nm lies above the direct gap, so the index there is the real part of a complex one, which we haven't tested and which can change fast with the wavelength. The mean index doesn't rise from 656 nm to 486, where it is 2.56 and 2.40, so it has no Abbe number.", "Sunlight (AM1.5G) offers 38.0 mA/cm² above the band gap of 1.24 eV, of which a film 500 nm thick on a mirror, with no reflection at its front, absorbs 28.8 by direct transitions. With only the radiative loss of a perfect absorber with that gap, a film's efficiency would be 24.9%. That is as uncertain as the absorption near the edge.", "The shift exceeds the gap that it corrects, so the strength of the absorption near the edge is uncertain. Where that absorption is strong, the index is uncertain too, even at long wavelengths. In a magnet one shift for all transitions is crude, and those within an ion's own shell, which colour many such crystals, are missing.", "The remaining notes are on the crystal's structure and ground state.", "Another structure of this formula, one built by analogy in space group R-3m, lies 45 meV per atom below the crystal."]}, "run_times": {"this_property": ["HSE06 single point with band energies (28 atoms, 30 k-points, bands at 4 k-points, spin-polarised): 98 s on 16 vCPUs (AMD EPYC).", "r²SCAN+U single point with independent-particle optics (28 atoms, 256 k-points, 263 bands, k·p interpolation between the k-points, spin-polarised): 4.7 min on 16 vCPUs (AMD EPYC).", "r²SCAN+U single point with independent-particle optics (28 atoms, 256 k-points, 1 k-point for the optics, 85 empty bands, spin-polarised): 2.7 min on 16 vCPUs (AMD EPYC).", "Together these used 2.4 vCPU-hours."]}}